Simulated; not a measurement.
{"film": "amorphous In–Ga–Zn oxide (In:Ga:Zn = 1:1:2)", "defect": "an oxygen vacancy", "series": "Oxygen vacancies in amorphous In–Ga–Zn oxide (In:Ga:Zn = 1:1:2), from site to site", "method": "Plane-wave PAW DFT in our DFT code, at the one k-point (¼, ¼, ¼) and at the film's own fixed lattice. r²SCAN found the structures, with the middle of a smooth cutoff at 330 eV in the searches and then at 540 eV. HSE06, DD-PBE0 and HISS are single points at those structures, at 510 eV. DD-PBE0 has 1/ε∞ = 0.28 of exact exchange, by the film's calculated ε∞, and HISS is a double range-separated hybrid. An even number of electrons was relaxed without spin, and then tested for a lower magnetic state in r²SCAN, but in the hybrids only at saddles with a narrow gap. \"HSE06, relaxed\" is no single point, but has each structure converged again in HSE06. At each charge DFT relaxed starting structures about the site, and for a full shell that stayed there a learned potential proposed more. The lowest form at the site was taken, which needn't be the lowest in the cell. Where hops were searched, it then settled, step by step, into any lower minimum that it reaches with its electrons kept, either over less than 0.2 eV or, if that minimum is no hop away, by a way no higher than its lowest hop. Values are for the settled form unless they say otherwise. A vacancy lies at that O site of the perfect film which is left over when all O are matched to those by the least movement, so it can move while trapped electrons stay on some of the same metals. An ionised one often settles at another site, and its main level then includes that move. Annealing, which wasn't done, would let an ionised one find lower sites and the glass close up further about it, and so raise its levels. A formation energy has the Fermi level at the conduction edge, counts O from ½O₂ and H from ½H₂ at rest, and has Kumagai and Oba's correction for a charge's images. A level (q/q′) is the Fermi level at which those charges tie. Levels are counted from the same method's conduction edge in the perfect cell, with its atoms at rest, so a negative one is in the gap and a positive one in the band. That edge is at Γ, from a 2×2×2 mesh. Electrons that spread over more than a quarter of the atoms are the band's, and give no value. Atoms' shares and charges, lengths and harmonic wavenumbers are r²SCAN's. A free energy adds the ideal gas and three modes for each atom that comes or goes, and no other change in the film's vibrations or edges. To see whether the glass itself had relaxed, each full shell's form was undone, with any missing O put back in the best of up to 25 holes. A form one hop away wasn't, and may include such a gain. It's the end of one of the lowest few hops, and others may end lower. In, Ga and Zn count as bonded to O within 2.65, 2.35 and 2.5 Å, and to H within 2.45, 2.2 and 2.25. A bond to O is broken or made if it passes that by 0.15 Å on both sides. Coordinates are in Å from the O, the vacant site, the H or the middle of two H.", "film's_making": "The film is modelled by 8 cubic, periodic and stoichiometric cells of 162 atoms, with no surface and no hydrogen of their own. A learned potential cooled each from a melt, at 30 K/ps from 1,900 to 700 K, at no pressure. Most compositions were cooled more slowly, but those like this one then tend to crystallise. r²SCAN relaxed the cells to zero pressure, though a cube keeps a shear stress of about 1 GPa, and aged them: it put a vacancy (neutral, and +2) or a proton at each O, or a hydride beside each metal atom, relaxed, undid that and relaxed again, and kept any form that was over 0.04 eV lower with no O–O or metal–metal bond. A wider search can still find lower ones. A sputtered or ALD film isn't made so, and its structure may differ.", "known_errors": "At 34 sites r²SCAN's search was repeated with twice the effort and another seed. Of their 60 forms, 49 kept their energy within 0.05 eV. Seven came out lower, by up to 0.4 eV (about 30% of r²SCAN's gap), and four higher, by up to 0.75. Forms in five compositions were relaxed again in cells eight times as large, in r²SCAN at the lower cutoff and with no new search. Some bare vacancies then gave their electrons to the band, and fell by 0.4 to 1.5 eV (30% of r²SCAN's gap or more), so the small cell can hold forms that a film wouldn't. They were all three neutral ones whose filled level lay within 0.3 eV of the conduction edge, three of 13 from there to 0.7, and seven of nine at +1 within 0.6, but none of 13 deeper forms. With electrons kept at the defect, 39 levels moved by 0.05 eV (root mean square; 4% of that gap), and 81 formation energies by 0.06, but 20 others, in which more than five atoms move over 0.5 Å, by 0.18 (15%). At the same structures, 16 r²SCAN levels differed in VASP by 0.04 eV, and 40 formation energies by 0.07 (root mean squares; 3 and 5% of the gap). From each method's conduction edge, 29 levels lay on average 0.57 eV higher in r²SCAN than in the RPA with G₀W₀'s edge, and 0.40 higher in HSE06 (19 and 14% of G₀W₀'s gap). DD-PBE0's and HISS's differed from the RPA's by 2 and 5% of it (root mean squares), though their gaps are 17% wider. Where the ionised vacancy barely stays at its site, how far it settles depends on the search. ", "lab_check": "We found no measured thermodynamic level or formation energy of this defect in an amorphous film, so those and their trends with composition are unchecked. In crystalline ZnO, each method makes the vacancy deep, with no stable +1 charge, as is observed. Its filled level's depth there was 32% (1.0 eV) less than its absorption peak's energy in HSE06, which misses our bar of 0.8 eV, and 9 to 11% less in DD-PBE0 and HISS. With no bar set, 53 neutral vacancies' filled levels in amorphous InGaZnO₄ were compared with the mean optical depths of states in two sorts of transistor, which were put down to vacancies only by comparison with DFT. On average HSE06's were 17 and 31% too shallow, DD-PBE0's 36 and 13% too deep, and HISS's within 15%. HSE06's gap of amorphous InGaZnO₄ is 21% under measured ones, and DD-PBE0's and HISS's are 8 to 9% over.", "cell": {"atoms": "In18 Ga18 Zn36 O90", "side_Å": 12.81, "film's_density_g/cm³": 5.67}, "site": "cell 1, site 112 (In2Ga), an O that was chosen at random, apart from its cell's others", "that_O_in_the_perfect_film": {"its_metals_(and_how_many_O_each_has)": "Ga at 1.85 Å (4 O), In at 2.13 Å (6 O), In at 2.20 Å (5 O)", "Bader_charge_e": -1.29, "electron's_potential_energy_over_the_mean_at_O_eV": 0.37, "atoms_within_3.5_Å_xyz": "O 0.00 0.00 0.00; Ga 0.74 1.69 -0.10; In -0.75 0.06 1.99; In 0.78 -2.06 0.05; O 0.23 2.12 1.69; O 0.59 -1.76 2.08; O 2.26 1.50 -1.06; O -1.07 -2.71 -0.67; O -0.37 3.00 -0.87; O 2.78 -1.86 -0.64; Zn 3.37 -0.02 -0.71; Zn -2.30 -2.49 0.70"}, "cell's_gap_eV": {"r²SCAN": 1.35, "HSE06": 2.51, "DD-PBE0": 3.5, "HISS": 3.42, "HSE06, relaxed": 2.56}, "calculated_static_permittivity_in_the_correction": 11.5, "charges": [{"charge": "+2", "starting_structures": "26, of which 2 went to another place or bonding", "film's_change": {"furthest_move": "O by 1.09 Å", "move_over_0.5_Å": "4 O, 2 Zn and 1 Ga", "bonds_broken": "2 In–O and 2 Zn–O", "bonds_made": "2 Ga–O and 4 Zn–O"}, "atoms_within_3.5_Å_xyz": "In -0.80 -0.07 2.07; O 0.43 1.64 1.71; O 0.81 -1.45 1.80; Ga 1.10 2.20 0.11; In 0.83 -2.32 -0.05; O -1.15 -2.33 -0.46; O 2.00 1.31 -1.18; O -0.37 3.10 -0.63; Zn 3.33 -0.02 -0.71; O 2.79 -1.89 -0.65; O -2.32 1.54 2.04", "formation_energy_eV": {"r²SCAN": 2.54, "HSE06": 2.78, "DD-PBE0": 3.66, "HISS": 3.83, "HSE06, relaxed": 2.87}, "of_which_the_images'_correction_in_r²SCAN_eV": 0.33}, {"charge": "+1", "starting_structures": "5, of which 3 gave electrons to the conduction band", "trapped_electrons": {"of_the_highest_filled_level": "In with 4 O has 31% (and gains 0.50 e), In with 4 O has 6% (and gains 0.18 e)", "closest_of_those_metals": "In–In at 3.21 Å, against 3.25 in the perfect film"}, "film's_change": {"furthest_move": "O by 1.26 Å", "move_over_0.5_Å": "10 O, 4 Zn, 1 Ga and 1 In", "bonds_broken": "3 In–O and 3 Zn–O", "bonds_made": "1 In–O, 2 Ga–O and 5 Zn–O"}, "trapped_electrons'_Kohn–Sham_level_eV": {"r²SCAN": -0.77, "HSE06": -1.35, "DD-PBE0": -2.23, "HISS": -1.88, "HSE06, relaxed": -1.3}, "formation_energy_eV": {"r²SCAN": 3.55, "HSE06": 3.65, "DD-PBE0": 4.14, "HISS": 4.48, "HSE06, relaxed": 3.68}, "of_which_the_images'_correction_in_r²SCAN_eV": 0.15}, {"charge": "0", "starting_structures": "28, of which 7 gave electrons to the conduction band", "trapped_electrons": {"of_the_highest_filled_level": "In with 4 O has 29% (and gains 0.86 e), In with 4 O has 8% (and gains 0.28 e)", "closest_of_those_metals": "In–In at 2.93 Å, against 3.25 in the perfect film"}, "film's_change": {"furthest_move": "O by 1.33 Å", "move_over_0.5_Å": "7 O, 1 Ga, 3 Zn and 2 In", "bonds_broken": "3 In–O and 3 Zn–O", "bonds_made": "2 In–O, 2 Ga–O and 3 Zn–O"}, "atoms_within_3.5_Å_xyz": "In -0.97 -0.09 1.76; In 0.47 -2.33 0.54; Ga 1.09 2.35 0.06; O 1.84 1.36 -1.23; O 0.30 2.06 1.71; O 2.36 -1.75 -0.16; O -1.33 -2.67 -0.53; Zn 3.01 -0.13 -0.80; O -2.36 1.48 -1.95; O -0.32 3.34 -0.61", "trapped_electrons'_Kohn–Sham_level_eV": {"r²SCAN": -0.67, "HSE06": -1.26, "DD-PBE0": -2.13, "HISS": -1.73, "HSE06, relaxed": -1.31}, "formation_energy_eV": {"r²SCAN": 3.13, "HSE06": 2.94, "DD-PBE0": 3.01, "HISS": 3.44, "HSE06, relaxed": 2.95}}], "level_(+2/0)_from_the_conduction_edge_eV": {"r²SCAN": 0.29, "HSE06": 0.08, "DD-PBE0": -0.32, "HISS": -0.19, "HSE06, relaxed": 0.04}, "stable_charge_at_the_conduction_edge,_before_any_hop": {"r²SCAN": "+2", "HSE06": "+2", "DD-PBE0": "0", "HISS": "0", "HSE06, relaxed": "+2"}, "those_methods_agree_on_it": false, "levels_with_every_charge_at_the_chosen_site_eV": {"(+2/+1)": {"r²SCAN": 1.0, "HSE06": 0.87, "DD-PBE0": 0.48, "HISS": 0.66, "HSE06, relaxed": 0.81}, "(+1/0)": {"r²SCAN": -0.42, "HSE06": -0.71, "DD-PBE0": -1.13, "HISS": -1.04, "HSE06, relaxed": -0.73}}, "correlation_energy_U_there,_the_second_electron's_level_less_the_first's_eV": {"r²SCAN": -1.42, "HSE06": -1.57, "DD-PBE0": -1.61, "HISS": -1.7, "HSE06, relaxed": -1.54}, "notes": ["At charge +2, the film doesn't go back once the defect is undone, but in r²SCAN stays 0.06 eV over where it began.", "At charge 0, r²SCAN's search found a way under 0.2 eV high on which it gives electrons to the conduction band."], "note_on_the_runs": "A run of rough relaxations has up to four, with the time of all and the steps of the longest.", "run_times": ["rough r²SCAN relaxations of a search, in our DFT code, 38 runs (161 to 162 atoms): 74 to 616 s each on 8 vCPUs (AMD EPYC).", "relaxations with a learned potential, and not DFT, 2 runs (161 atoms): 4 s each on one shared H100.", "r²SCAN relaxation and single point, in our DFT code, 5 runs (161 to 162 atoms): 208 to 599 s each on 8 vCPUs (AMD EPYC).", "single points in HSE06, DD-PBE0, HISS, with the search for lower states, in our DFT code, 4 runs (161 to 162 atoms): 40 to 141 s each on one H200.", "HSE06 relaxation and single point, in our DFT code, 4 runs (161 to 162 atoms): 21 to 68 s each on one H200.", "rough r²SCAN relaxations of a search, in our DFT code, 3 runs (161 atoms): 196 to 775 s each on 4 vCPUs (AMD EPYC, Intel Xeon).", "the molecule O₂ in each method, in our DFT code (2 atoms): 54 s on one H200.", "r²SCAN force constants by finite differences, in our DFT code (162 atoms): 256 s on 8 vCPUs (AMD EPYC).", "rough r²SCAN relaxations of a search, in our DFT code (162 atoms): 8 s on one H200.", "r²SCAN relaxation and single point, in our DFT code (162 atoms): 14 s on one H200.", "single points in r²SCAN, HSE06, DD-PBE0, HISS, with the search for lower states, in our DFT code (162 atoms): 114 s on one H200.", "single points in HSE06, with the search for lower states, in our DFT code (162 atoms): 39 s on one H200."]}